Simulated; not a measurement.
{"material": "amorphous SiO₂/largely crystalline HfO₂ with an oxide layer of 75% La and 25% Dy", "family": "dipole layers between amorphous silica and largely crystalline hafnia", "design": {"dopant": "La", "codopant": "Dy", "share": 25}, "added_cations_1e14_per_cm2": {"Dy": 1.81, "La": 5.44}, "method": "Learned potentials made this structure. NEP89 quenched the two films, and PET-MAD relaxed them, and then, with every mass set to 25 u, melted the middle of the stack at 5000 K, held it at 3200 K for 4.5 ps, cooled it to 1400 K in 9 ps and then to 100 K, and relaxed it. r²SCAN in our DFT code at 500 eV (PAW, Γ point, dipole correction) then relaxed it for up to 12 steps, towards 0.12 eV/Å. Atoms tagged 0 stayed where the potentials put them, and those tagged 2 moved as one body. The undoped stacks' and crystalline oxides' values were calculated beforehand in our DFT code, with the same PAW files. A threshold shift is the vacuum step of a blank, which is the same stack with a layer of HfO₂, less this stack's. The learned potential is poor for open 4f shells, so it melted Y in place of Dy, and only the DFT relaxation tells the two apart. There Dy is trivalent, with its 4f electrons held in the core, so their levels are left out of the gap.", "check_against_measurements": "This method missed its check: for six elements, differences between mean shifts were 0.32 V off, where 0.25 was allowed and predicting no change gives 0.44. That supports a large change's direction, and not its size. The other quantities are unchecked. Measured with Dy alone, in other stacks: about −0.25 V from a 1 nm cap, of which an unknown share reached the interface (Van Elshocht et al., Journal of Vacuum Science and Technology B 27, 209, 2009).", "limits": "There is no silicon channel, gate metal or fixed charge, and the layer was put at the interface by hand. The potentials have no explicit long-range electrostatics. PET-MAD's energies favour large dipoles more than r²SCAN's do, so it probably exaggerates differences between layers. The slab's free faces can set its gap. The melt's height is fixed by an assumed volume for each oxide, which the added thickness mostly repeats.", "note": "This is one small glass. Its step scatters from glass to glass by 0.6 to 1.2 V, depending on the layer, so only the mean of many is a prediction. A state's shares are as our DFT code divides it among the atoms, and another division would give other shares.", "caution": "Some of these results are doubtful; see the notes after them.", "zero_of_the_shifts": "The blank only adds HfO₂ to HfO₂, which should shift nothing, yet its vacuum step lies 0.26 ± 0.05 V from that of the stack with no layer, for an unknown cause. So the zero of these shifts is unsure by about that much, and those from the blank were mostly more negative than the measured ones.", "threshold_shift_of_all_cells_V": {"mean": -0.62, "standard_error": 0.06, "cells": 127, "mean_from_the_stack_with_no_layer": -0.359}, "r2SCAN": {"vacuum_step_hafnia_less_silica_eV": -0.765, "slab_gap_eV": 4.124, "highest_filled_state_shares": {"Si": 0.02, "O": 0.94, "Hf": 0.01, "La": 0.03, "Dy": 0.0}, "lowest_empty_state_shares": {"Si": 0.0, "O": 0.04, "Hf": 0.0, "La": 0.95, "Dy": 0.0}, "threshold_shift_V": -0.861, "largest_force_left_eV_per_angstrom": 0.085, "dopants": {"Dy": {"effective_coordination_number": 5.13, "oxygen_bond_angstrom": 2.297, "share_of_its_oxygens_on_Si": 0.69, "share_of_its_oxygens_on_Hf": 0.31}, "La": {"effective_coordination_number": 4.91, "oxygen_bond_angstrom": 2.405, "share_of_its_oxygens_on_Si": 0.58, "share_of_its_oxygens_on_Hf": 0.38}}, "Si_O_Si_bridges": 39, "oxygens_on_one_Si": 18, "O_O_bonds": 0}, "structure_from_the_learned_potentials": {"cell_angstrom": [10.5, 10.5, 29.0], "elements": "Si Si O O Si O O Si O Si Si Si O O O O Si Si O O O O Si O O O O O Si O Si O O O O O Si O Si O Si O O O O O O O O O Si O Si Si Si Si O Si O O O O O Si Si O O O O O O Si O O O O O O Hf O O O O O Hf O O Hf O Hf O O Hf O O O Hf Hf O Hf Hf O O Hf O O O O Hf Hf O Hf Hf Hf O O O O Hf O O O O O O O Hf O Hf Hf O O Hf O O O O Hf Hf Hf O Hf O O O O O O O La O O Dy O O O La La La La O Dy La O", "tags": "10011110111001011101001010100101101010011100011111101000111000010011101011221221211222222111112112122221121222212121111222111111212221212121112211111111111111111111", "positions_angstrom": [[6.342, 4.211, 15.202], [10.06, 7.42, 6.12], [2.42, 7.739, 7.259], [3.948, 7.648, 9.379], [8.136, 2.768, 11.257], [0.572, 3.577, 9.141], [6.397, 6.18, 9.349], [6.4, 3.985, 6.667], [5.876, 10.487, 10.666], [2.285, 0.963, 11.891], [8.348, 8.683, 15.885], [7.18, 6.887, 5.814], [9.618, 8.591, 7.172], [10.019, 0.759, 19.461], [2.889, 2.609, 8.183], [0.784, 9.447, 9.903], [10.304, 4.499, 10.216], [7.497, 4.964, 9.338], [6.654, 5.325, 5.724], [0.857, 5.462, 10.966], [2.307, 5.9, 5.463], [6.117, 7.909, 5.083], [4.857, 6.366, 9.952], [0.992, 3.598, 6.657], [4.214, 4.769, 9.724], [8.722, 7.001, 5.254], [9.281, 9.011, 11.693], [6.251, 1.048, 8.23], [8.091, 9.01, 7.537], [7.164, 3.933, 10.574], [3.432, 8.661, 8.109], [2.215, 1.043, 10.276], [1.113, 10.354, 12.368], [0.709, 1.144, 8.104], [6.164, 0.055, 13.129], [4.889, 4.062, 7.236], [5.427, 9.266, 16.446], [2.571, 5.163, 7.937], [4.986, 8.916, 5.708], [1.13, 7.813, 12.169], [1.563, 0.146, 9.101], [8.012, 1.481, 10.218], [0.806, 8.001, 5.216], [0.138, 6.085, 6.881], [6.625, 2.439, 6.085], [7.943, 4.452, 15.5], [5.069, 2.35, 11.891], [5.616, 5.106, 14.061], [9.648, 3.41, 11.23], [9.064, 5.379, 9.578], [1.142, 6.157, 12.447], [2.778, 10.134, 8.101], [0.363, 9.118, 11.495], [1.266, 2.675, 7.992], [3.678, 4.028, 8.303], [6.469, 0.862, 6.606], [3.084, 3.76, 15.097], [5.21, 0.782, 12.041], [6.04, 2.622, 15.014], [7.447, 4.266, 7.866], [7.717, 10.283, 6.55], [4.834, 8.659, 7.315], [3.55, 8.438, 5.022], [6.986, 0.437, 9.538], [1.484, 5.181, 6.711], [7.299, 7.582, 7.3], [2.168, 2.384, 12.567], [7.764, 9.56, 9.052], [7.938, 2.338, 12.759], [5.354, 0.035, 5.681], [5.075, 6.458, 11.534], [2.321, 7.546, 5.644], [1.814, 7.742, 16.25], [4.898, 7.913, 20.182], [3.518, 4.329, 23.927], [5.964, 7.823, 23.975], [10.178, 2.954, 18.075], [6.283, 6.071, 22.163], [7.4, 0.823, 22.443], [10.234, 4.334, 20.131], [3.562, 6.068, 21.967], [2.568, 0.664, 15.719], [2.364, 7.698, 20.184], [8.817, 9.571, 21.966], [7.401, 4.322, 22.449], [8.771, 7.824, 23.924], [3.517, 0.824, 23.918], [2.152, 7.82, 22.445], [5.958, 0.819, 23.968], [9.343, 5.494, 16.509], [0.674, 4.69, 16.305], [10.123, 1.791, 15.217], [8.971, 9.66, 19.907], [7.892, 5.84, 18.137], [8.765, 0.825, 23.919], [5.291, 6.128, 18.454], [1.352, 7.694, 18.252], [10.065, 6.071, 23.552], [10.131, 8.125, 19.411], [2.152, 4.322, 22.449], [4.817, 9.569, 23.546], [6.282, 2.573, 22.161], [1.037, 9.572, 22.165], [6.274, 4.278, 18.548], [4.793, 8.998, 17.942], [5.962, 4.318, 23.978], [10.452, 6.017, 18.269], [8.811, 2.576, 21.966], [4.814, 6.07, 23.554], [2.148, 0.823, 22.447], [3.562, 2.579, 21.968], [9.078, 6.021, 19.842], [7.403, 7.821, 22.448], [3.629, 2.487, 19.787], [1.033, 6.071, 22.158], [7.58, 2.59, 18.319], [2.62, 5.713, 13.01], [7.705, 7.649, 20.319], [9.055, 2.614, 19.778], [8.769, 4.329, 23.924], [3.565, 9.569, 21.962], [1.032, 2.572, 22.157], [2.457, 0.844, 20.364], [2.59, 5.951, 18.199], [2.396, 4.286, 20.255], [7.661, 4.384, 20.249], [1.135, 4.272, 18.517], [7.388, 9.61, 18.684], [10.064, 9.57, 23.554], [3.82, 6.047, 19.887], [0.714, 7.819, 23.974], [0.708, 0.823, 23.976], [4.814, 2.572, 23.553], [4.894, 4.226, 20.023], [0.712, 4.319, 23.975], [7.628, 0.974, 20.351], [3.521, 7.822, 23.917], [3.5, 9.579, 19.788], [10.063, 2.572, 23.551], [6.348, 7.784, 18.797], [5.072, 2.505, 18.198], [6.428, 0.923, 18.613], [6.288, 9.57, 22.155], [8.811, 6.073, 21.966], [5.506, 4.543, 16.581], [0.074, 5.615, 13.504], [7.944, 9.072, 14.364], [2.459, 2.707, 18.083], [9.219, 7.33, 15.937], [7.143, 8.637, 12.318], [9.101, 9.944, 16.54], [4.872, 0.635, 19.806], [4.395, 4.429, 12.378], [3.675, 0.153, 12.316], [2.054, 9.567, 18.357], [6.816, 8.301, 16.578], [3.38, 5.831, 15.766], [0.561, 0.942, 17.208], [0.797, 3.448, 14.152], [7.917, 1.181, 14.702], [5.877, 0.343, 16.542], [4.103, 2.203, 16.171], [2.404, 9.312, 14.597], [4.54, 8.709, 15.242]]}, "structure_after_r2SCAN": {"cell_angstrom": [10.5, 10.5, 29.0], "elements": "Si Si O O Si O O Si O Si Si Si O O O O Si Si O O O O Si O O O O O Si O Si O O O O O Si O Si O Si O O O O O O O O O Si O Si Si Si Si O Si O O O O O Si Si O O O O O O Si O O O O O O Hf O O O O O Hf O O Hf O Hf O O Hf O O O Hf Hf O Hf Hf O O Hf O O O O Hf Hf O Hf Hf Hf O O O O Hf O O O O O O O Hf O Hf Hf O O Hf O O O O Hf Hf Hf O Hf O O O O O O O La O O Dy O O O La La La La O Dy La O", "tags": "10011110111001011101001010100101101010011100011111101000111000010011101011221221211222222111112112122221121222212121111222111111212221212121112211111111111111111111", "positions_angstrom": [[5.964, 3.935, 14.914], [10.06, 7.42, 6.12], [2.42, 7.739, 7.259], [3.927, 7.638, 9.366], [8.088, 2.732, 11.25], [0.546, 3.578, 9.119], [6.342, 6.15, 9.396], [6.4, 3.985, 6.667], [5.754, 10.428, 10.562], [2.204, 0.974, 11.819], [8.033, 8.475, 15.754], [7.18, 6.887, 5.814], [9.618, 8.591, 7.172], [9.586, 0.462, 19.234], [2.889, 2.609, 8.183], [0.71, 9.437, 9.824], [10.256, 4.482, 10.188], [7.454, 4.944, 9.35], [6.654, 5.325, 5.724], [0.824, 5.45, 10.911], [2.307, 5.9, 5.463], [6.117, 7.909, 5.083], [4.788, 6.337, 9.977], [0.992, 3.598, 6.657], [4.167, 4.731, 9.733], [8.722, 7.001, 5.254], [9.127, 9.098, 11.574], [6.251, 1.048, 8.23], [8.091, 9.01, 7.537], [7.136, 3.881, 10.543], [3.432, 8.661, 8.109], [2.192, 1.028, 10.212], [0.978, 10.405, 12.25], [0.709, 1.144, 8.104], [6.058, 0.009, 12.992], [4.889, 4.062, 7.236], [5.084, 8.998, 16.135], [2.571, 5.163, 7.937], [4.986, 8.916, 5.708], [0.896, 7.841, 12.107], [1.538, 0.123, 9.065], [7.957, 1.421, 10.253], [0.806, 8.001, 5.216], [0.138, 6.085, 6.881], [6.625, 2.439, 6.085], [7.57, 4.148, 15.164], [4.945, 2.304, 11.712], [5.242, 4.904, 13.849], [9.619, 3.361, 11.187], [9.015, 5.383, 9.591], [0.896, 6.175, 12.405], [2.778, 10.134, 8.101], [0.203, 9.171, 11.394], [1.266, 2.675, 7.992], [3.678, 4.028, 8.303], [6.469, 0.862, 6.606], [2.703, 3.599, 14.816], [5.092, 0.743, 11.927], [5.615, 2.368, 14.683], [7.447, 4.266, 7.866], [7.717, 10.283, 6.55], [4.834, 8.659, 7.315], [3.55, 8.438, 5.022], [6.941, 0.399, 9.535], [1.484, 5.181, 6.711], [7.299, 7.582, 7.3], [2.086, 2.447, 12.39], [7.739, 9.542, 9.041], [7.926, 2.353, 12.766], [5.354, 0.035, 5.681], [4.886, 6.412, 11.554], [2.321, 7.546, 5.644], [1.463, 7.482, 15.958], [4.413, 7.616, 19.856], [3.036, 4.015, 23.582], [5.482, 7.509, 23.629], [9.765, 2.605, 17.784], [5.801, 5.757, 21.817], [6.918, 0.509, 22.097], [9.764, 4.031, 19.806], [3.081, 5.754, 21.621], [2.258, 0.397, 15.435], [1.887, 7.382, 19.842], [8.335, 9.257, 21.62], [6.919, 4.008, 22.103], [8.289, 7.509, 23.578], [3.035, 0.51, 23.572], [1.67, 7.506, 22.099], [5.477, 0.504, 23.622], [8.903, 5.236, 16.212], [0.179, 4.359, 16.007], [9.867, 1.51, 14.984], [8.52, 9.36, 19.551], [7.473, 5.482, 17.804], [8.283, 0.511, 23.574], [4.838, 5.816, 18.14], [0.894, 7.376, 17.928], [9.583, 5.757, 23.206], [9.654, 7.798, 19.099], [1.67, 4.008, 22.103], [4.335, 9.255, 23.201], [5.8, 2.259, 21.815], [0.555, 9.258, 21.819], [5.838, 3.967, 18.269], [4.346, 8.696, 17.572], [5.48, 4.004, 23.633], [10.022, 5.714, 17.962], [8.329, 2.262, 21.621], [4.332, 5.756, 23.209], [1.667, 0.509, 22.102], [3.08, 2.265, 21.622], [8.628, 5.72, 19.515], [6.922, 7.507, 22.103], [3.174, 2.184, 19.458], [0.551, 5.756, 21.812], [7.151, 2.278, 17.951], [2.352, 5.826, 13.05], [7.23, 7.31, 19.987], [8.608, 2.298, 19.45], [8.287, 4.015, 23.579], [3.083, 9.255, 21.616], [0.55, 2.258, 21.812], [1.982, 0.55, 20.011], [2.141, 5.647, 17.868], [1.923, 3.978, 19.917], [7.192, 4.064, 19.925], [0.675, 3.962, 18.186], [6.864, 9.305, 18.438], [9.582, 9.256, 23.208], [3.35, 5.731, 19.554], [0.232, 7.505, 23.629], [0.226, 0.509, 23.63], [4.332, 2.257, 23.208], [4.425, 3.927, 19.722], [0.23, 4.005, 23.629], [7.159, 0.695, 20.012], [3.039, 7.508, 23.571], [3.036, 9.282, 19.458], [9.581, 2.258, 23.206], [5.862, 7.487, 18.504], [4.636, 2.219, 17.908], [5.971, 0.636, 18.302], [5.806, 9.256, 21.809], [8.329, 5.759, 21.62], [5.156, 4.236, 16.305], [-0.281, 5.583, 13.298], [7.753, 8.992, 14.248], [2.041, 2.426, 17.733], [8.875, 7.108, 15.74], [6.986, 8.529, 12.199], [8.763, 9.658, 16.567], [4.394, 0.328, 19.469], [3.973, 4.263, 12.259], [3.56, 0.138, 12.259], [1.588, 9.255, 18.052], [6.469, 8.035, 16.302], [3.12, 5.661, 15.512], [0.283, 0.637, 16.983], [0.348, 3.249, 13.89], [7.627, 1.053, 14.64], [5.53, 0.067, 16.242], [3.689, 1.998, 15.857], [2.127, 9.02, 14.314], [4.271, 8.414, 14.891]]}, "notes_on_the_results": {"known_limit": "Where our DFT code holds a lanthanide's 4f shell in the core, it uses pslibrary's PAW files with an added f projector. That projector was set by agreement with VASP, so a repeat in VASP isn't wholly independent. "}, "run_times": ["melt and quench of 2 cells with the learned potential PET-MAD, 64 runs (164 atoms): 2,838 to 6,521 s each on 4 vCPUs (AMD EPYC, Intel Xeon).", "r²SCAN relaxation in our DFT code, 127 runs (164 atoms): 148 to 838 s each on 16 vCPUs (AMD EPYC, Intel Xeon).", "HSE06 single point in our DFT code, 4 runs (164 atoms): 502 to 893 s each on 16 vCPUs (AMD EPYC, Intel Xeon)."]}